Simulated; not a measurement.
{"formula": "Nb0.25Sc0.75B2", "space_group": "P6/mmm", "property": "random alloy", "of": {"alloy": "Nb1-xScxB2", "x": 0.75}, "method": {"name": "r²SCAN on a special quasirandom cell of 60 atoms, at 0 K and without the entropy of mixing", "program": "The DFT code, and icet 4.0 for the arrangement", "known_error": "We have no test on such alloys, and in our tests on eight alloys of two metals, the mixing energy missed the measured or fitted one by 17 meV per atom on average, and by 48 in Cu–Au."}, "notes": ["Neither end member was found to have moments, and the cell was calculated without spin.", "The distances are means over each shared site's 12 nearest atoms."], "values": {"mixing_energy_meV_per_atom": -73.9, "interaction_parameter_eV_per_shared_site": -1.182, "formation_energy_eV_per_atom": -0.94, "density_g_per_cm3": 4.47, "volume_Å3_per_atom": 9.73, "volume_above_vegards_law_percent": -1.2, "mean_nearest_neighbour_distances_Å": {"Nb–B": 2.49, "Sc–B": 2.5}}, "structure": {"cell": {"a": 3.118, "c": 3.467}, "sites": [[{"Nb": 0.25, "Sc": 0.75}, "1a", 0, 0, 0], ["B", "2d", "1/3", "2/3", 0.5]], "relaxed_in": "r²SCAN", "starting_structure": "one between the relaxed NbB2 and ScB2, both begun in the structure of NbB2, which is a calculated one from the Materials Project"}, "ground_state": {"method": "r²SCAN", "program": "dft", "energy_above_hull_meV_per_atom": 3}, "notes_on_the_results": {"notes": ["Among measured and predicted phases the hull is of Sc2NbB6 (P6/mmm) and ScB2 (P6/mmm), and lies 77 meV per atom below the end members in this structure, from which the mixing energy is taken.", "The mixing energy takes the end members on the cell's own k-points, and would be −73.8 meV per atom with them on their usual meshes. In our tests on small cells of metals, the k-points left errors of up to 4 meV per atom in the mixing energy.", "The structure is the supercell's average, in NbB2's symmetry, and the atoms lie up to 0.04 Å from its sites. A learned potential took the relaxation's first steps, and DFT finished it.", "The formation energy is relative to bcc Nb, hcp Sc (ferromagnetic in r²SCAN, unlike the real metal; the moments lower that metal by about 40 meV per Sc atom) and α-rhombohedral B."]}, "run_times": {"this_property": ["r²SCAN single point, 5 runs (3 atoms): from 2 s (11×11×11 k-mesh, light settings) to 19 s (3,600 k-points) on 4 vCPUs (AMD EPYC), summing to 31 s.", "r²SCAN relaxation, 2 runs (3 atoms, 6 steps): 4 s (1,584 k-points) and 8 s (8,820 k-points) on 4 vCPUs (AMD EPYC).", "r²SCAN single point with band energies (3 atoms, 2,028 k-points, bands at 540 k-points): 6 s on 4 vCPUs (AMD EPYC).", "The learned potential PET-MAD, first guess at the structure, which DFT may not use (3 atoms): 17 s on 4 vCPUs (AMD EPYC).", "r²SCAN single point, 5 runs (3 atoms): from 5 s (448 k-points, spin-polarised) to 52 s (3,600 k-points) on 4 vCPUs (Intel Xeon), summing to 77 s.", "r²SCAN single point (60 atoms, 180 k-points): 3.2 min on 16 vCPUs (Intel Xeon).", "r²SCAN relaxation, 2 runs (3 atoms): 10 s (1,584 k-points, 8 steps) and 15 s (8,379 k-points, 4 steps) on 4 vCPUs (Intel Xeon).", "r²SCAN relaxation (60 atoms, 80 k-points, 5 steps): 53 s on 16 vCPUs (AMD EPYC).", "r²SCAN single point with band energies (3 atoms, 1,617 k-points, bands at 500 k-points): 13 s on 4 vCPUs (Intel Xeon).", "The learned potential PET-MAD, relaxations of the shaken end members, with the choice of their supercell (60 atoms): 39 s on 4 vCPUs (Intel Xeon).", "icet and the learned potential PET-MAD, search for a special quasirandom structure, and its relaxation to start DFT from (60 atoms): 32 s on 4 vCPUs (Intel Xeon).", "Together these used 82 vCPU-minutes.", "Its runs, timed or not, include those on its pure end members."]}}